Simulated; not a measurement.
{"film": "amorphous In–Zn oxide (In:Zn = 1:2)", "defect": "two H in an oxygen vacancy", "series": "Pairs of H in oxygen vacancies in amorphous In–Zn oxide (In:Zn = 1:2), from site to site", "method": "Plane-wave PAW DFT in our DFT code, at the one k-point (¼, ¼, ¼) and at the film's own fixed lattice. r²SCAN found the structures, with the middle of a smooth cutoff at 330 eV in the searches and then at 540 eV. HSE06, DD-PBE0 and HISS are single points at those structures, at 510 eV. DD-PBE0 has 1/ε∞ = 0.249 of exact exchange, by the film's calculated ε∞, and HISS is a double range-separated hybrid. An even number of electrons was relaxed without spin, and then tested for a lower magnetic state in r²SCAN, but in the hybrids only at saddles with a narrow gap. \"HSE06, relaxed\" is no single point, but has each structure converged again in HSE06. At each charge DFT relaxed starting structures about the site, and for a full shell that stayed there a learned potential proposed more. The lowest form at the site was taken, which needn't be the lowest in the cell. Where hops were searched, it then settled, step by step, into any lower minimum that it reaches with its electrons kept, either over less than 0.2 eV or, if that minimum is no hop away, by a way no higher than its lowest hop. Values are for the settled form unless they say otherwise. At charge 0 only forms with both H on metals were searched, and others may lie lower. At +2, which was searched less widely, the pair is H₂, or one H on metal with a hydroxyl near it. A formation energy has the Fermi level at the conduction edge, counts O from ½O₂ and H from ½H₂ at rest, and has Kumagai and Oba's correction for a charge's images. A level (q/q′) is the Fermi level at which those charges tie. Levels are counted from the same method's conduction edge in the perfect cell, with its atoms at rest, so a negative one is in the gap and a positive one in the band. That edge is at Γ, from a 2×2×2 mesh. Electrons that spread over more than a quarter of the atoms are the band's, and give no value. Atoms' shares and charges, lengths and harmonic wavenumbers are r²SCAN's. A free energy adds the ideal gas and three modes for each atom that comes or goes, and no other change in the film's vibrations or edges. To see whether the glass itself had relaxed, each full shell's form was undone, with any missing O put back in the best of up to 25 holes. A form one hop away wasn't, and may include such a gain. It's the end of one of the lowest few hops, and others may end lower. In, Ga and Zn count as bonded to O within 2.65, 2.35 and 2.5 Å, and to H within 2.45, 2.2 and 2.25. A bond to O is broken or made if it passes that by 0.15 Å on both sides. Coordinates are in Å from the O, the vacant site, the H or the middle of two H.", "film's_making": "The film is modelled by 7 cubic, periodic and stoichiometric cells of 156 atoms, with no surface and no hydrogen of their own. A learned potential cooled each from a melt, at 10 K/ps from 1,900 to 700 K, at no pressure. 1 more of this film's cells was dropped for beginning to crystallise. r²SCAN relaxed the cells to zero pressure, though a cube keeps a shear stress of about 1 GPa, and aged them: it put a vacancy (neutral, and +2) or a proton at each O, or a hydride beside each metal atom, relaxed, undid that and relaxed again, and kept any form that was over 0.04 eV lower with no O–O or metal–metal bond. A wider search can still find lower ones. A sputtered or ALD film isn't made so, and its structure may differ.", "known_errors": "At 34 sites r²SCAN's search was repeated with twice the effort and another seed. Of their 60 forms, 49 kept their energy within 0.05 eV. Seven came out lower, by up to 0.4 eV (about 30% of r²SCAN's gap), and four higher, by up to 0.75. Forms in five compositions were relaxed again in cells eight times as large, in r²SCAN at the lower cutoff and with no new search. Some bare vacancies then gave their electrons to the band, and fell by 0.4 to 1.5 eV (30% of r²SCAN's gap or more), so the small cell can hold forms that a film wouldn't. They were all three neutral ones whose filled level lay within 0.3 eV of the conduction edge, three of 13 from there to 0.7, and seven of nine at +1 within 0.6, but none of 13 deeper forms. With electrons kept at the defect, 39 levels moved by 0.05 eV (root mean square; 4% of that gap), and 81 formation energies by 0.06, but 20 others, in which more than five atoms move over 0.5 Å, by 0.18 (15%). At the same structures, 16 r²SCAN levels differed in VASP by 0.04 eV, and 40 formation energies by 0.07 (root mean squares; 3 and 5% of the gap). From each method's conduction edge, 29 levels lay on average 0.57 eV higher in r²SCAN than in the RPA with G₀W₀'s edge, and 0.40 higher in HSE06 (19 and 14% of G₀W₀'s gap). DD-PBE0's and HISS's differed from the RPA's by 2 and 5% of it (root mean squares), though their gaps are 17% wider.", "lab_check": "We found no measured thermodynamic level or formation energy of this defect in an amorphous film, so those and their trends with composition are unchecked. HSE06's gap of amorphous InGaZnO₄ is 21% under measured ones, and DD-PBE0's and HISS's are 8 to 9% over.", "cell": {"atoms": "In24 Zn48 O84", "side_Å": 12.46, "film's_density_g/cm³": 6.17}, "site": "cell 1, site 154 (In2Zn2), an O that was chosen at random, apart from its cell's others", "that_O_in_the_perfect_film": {"its_metals_(and_how_many_O_each_has)": "Zn at 2.02 Å (4 O), Zn at 2.04 Å (4 O), In at 2.09 Å (5 O), In at 2.16 Å (6 O)", "Bader_charge_e": -1.29, "electron's_potential_energy_over_the_mean_at_O_eV": -0.03, "atoms_within_3.5_Å_xyz": "O 0.00 0.00 0.00; Zn 1.59 -1.10 -0.57; Zn -0.84 -1.72 0.69; In -1.02 1.06 -1.48; In 1.25 1.25 1.24; O 1.02 -2.28 0.89; O -2.69 1.00 -0.16; O 2.94 -0.08 0.38; O 0.65 0.24 3.03; O 1.65 2.57 -0.65; O 0.53 0.92 -2.95; O -0.14 2.85 1.43; O -1.80 -0.54 -2.73; O 1.72 -1.56 -2.42; O -2.58 -2.20 0.10; O -1.18 -1.84 2.71"}, "cell's_gap_eV": {"r²SCAN": 0.96, "HSE06": 2.05, "DD-PBE0": 2.73, "HISS": 2.94, "HSE06, relaxed": 2.13}, "calculated_static_permittivity_in_the_correction": 14.1, "charges": [{"charge": "+2", "starting_structures": "31, of which 1 went to another place or bonding", "hydrogen_is": "one H on metal and a hydroxyl", "hydrogen": [{"nearest_O_Å": 2.7, "its_metals": "Zn at 1.85 Å (3 O), In at 1.89 Å (4 O), In at 2.21 Å (5 O)", "other_H_Å": 4.237, "Bader_charge_e": -0.48}, {"nearest_O_Å": 0.992, "next_O_Å": 1.7, "between_those_O_Å": 2.66, "nearest_O's_metals": "In at 2.11 Å (4 O), In at 2.18 Å (6 O)", "other_H_Å": 4.237, "Bader_charge_e": 0.62}], "from_the_chosen_site_Å": 2.25, "film's_change": {"furthest_move": "Zn by 1.02 Å", "move_over_0.5_Å": "2 Zn and 2 O", "bonds_broken": "3 Zn–O", "bonds_made": "2 Zn–O"}, "atoms_within_3.5_Å_xyz": "In -0.28 -0.95 -0.39; O -0.35 1.16 -0.27; H 0.89 -1.70 0.90; H -0.89 1.70 -0.90; O -1.89 -0.93 0.93; O 1.18 -0.91 -1.90; O 2.44 0.75 0.42; Zn -1.46 0.72 2.05; In 0.98 2.42 0.91; O 0.63 0.99 2.51; Zn 2.64 0.42 -1.58; O -1.12 -2.42 -1.69; In 2.10 -0.53 2.34", "H's_wavenumbers_cm⁻¹": [3147, 1379, 1079, 834, 816, 692], "formation_energy_eV": {"r²SCAN": 1.86, "HSE06": 2.01, "DD-PBE0": 2.61, "HISS": 2.97, "HSE06, relaxed": 2.06}, "of_which_the_images'_correction_in_r²SCAN_eV": 0.35, "to_add_for_a_free_energy_eV": {"for its O, against 0.2 bar of O₂": {"100 °C": -0.39}, "for its H, against 0.05 bar of H₂": {"100 °C": 0.73}, "note": "Those two gases can't be in equilibrium together. In H₂, water sets a far lower potential for O, which wasn't calculated."}}, {"charge": "+1", "starting_structures": "2, of which 1 gave electrons to the conduction band", "hydrogen_is": "two H on metals", "hydrogen": [{"nearest_O_Å": 2.293, "its_metals": "Zn at 1.76 Å (4 O), Zn at 1.77 Å (5 O)", "other_H_Å": 2.432, "Bader_charge_e": -0.19}, {"nearest_O_Å": 2.735, "its_metals": "Zn at 1.82 Å (3 O), In at 1.95 Å (4 O), In at 2.17 Å (5 O)", "other_H_Å": 2.432, "Bader_charge_e": -0.49}], "from_the_chosen_site_Å": 0.93, "film's_change": {"furthest_move": "Zn by 0.98 Å", "move_over_0.5_Å": "1 Zn", "bonds_made": "1 Zn–O"}, "formation_energy_eV": {"r²SCAN": 4.57, "HSE06": 4.91, "DD-PBE0": 5.22, "HISS": 5.69, "HSE06, relaxed": 4.88}, "of_which_the_images'_correction_in_r²SCAN_eV": 0.1}, {"charge": "0", "starting_structures": "39", "hydrogen_is": "two H on metals", "hydrogen": [{"nearest_O_Å": 2.488, "its_metals": "Zn at 1.71 Å (5 O), Zn at 1.72 Å (4 O)", "other_H_Å": 2.454, "Bader_charge_e": -0.45}, {"nearest_O_Å": 2.747, "its_metals": "Zn at 1.78 Å (3 O), In at 1.93 Å (4 O), In at 2.17 Å (5 O)", "other_H_Å": 2.454, "Bader_charge_e": -0.49}], "from_the_chosen_site_Å": 0.85, "film's_change": {"furthest_move": "Zn by 0.98 Å", "move_over_0.5_Å": "1 Zn", "bonds_made": "1 Zn–O"}, "H's_wavenumbers_cm⁻¹": [1365, 1344, 1170, 862, 750, 730], "formation_energy_eV": {"r²SCAN": 4.17, "HSE06": 4.01, "DD-PBE0": 4.01, "HISS": 4.25, "HSE06, relaxed": 4.0}, "to_add_for_a_free_energy_eV": {"for its O, against 0.2 bar of O₂": {"100 °C": -0.39}, "for its H, against 0.05 bar of H₂": {"100 °C": 0.62, "250 °C": 0.86}, "note": "Those two gases can't be in equilibrium together. In H₂, water sets a far lower potential for O, which wasn't calculated."}}], "level_(+2/0)_from_the_conduction_edge_eV": {"r²SCAN": 1.15, "HSE06": 1.0, "DD-PBE0": 0.7, "HISS": 0.64, "HSE06, relaxed": 0.97}, "stable_charge_at_the_conduction_edge,_before_any_hop": {"r²SCAN": "+2", "HSE06": "+2", "DD-PBE0": "+2", "HISS": "+2", "HSE06, relaxed": "+2"}, "those_methods_agree_on_it": true, "formation_energy_of_this_site's_vacancy_with_no_H,_before_any_settling_elsewhere,_by_charge_eV": {"+2": {"r²SCAN": 2.53, "HSE06": 2.57, "DD-PBE0": 3.18, "HISS": 3.58, "HSE06, relaxed": 2.66}, "0": {"r²SCAN": 3.34, "HSE06": 3.1, "DD-PBE0": 3.12, "HISS": 3.54, "HSE06, relaxed": 3.1}}, "energy_of_filling_it_from_H₂,_for_each_H,_with_electrons_at_the_conduction_edge_eV": {"from charge 0 to 0": {"r²SCAN": 0.41, "HSE06": 0.45, "DD-PBE0": 0.45, "HISS": 0.36, "HSE06, relaxed": 0.45}, "from charge +2 to 0": {"r²SCAN": 0.82, "HSE06": 0.72, "DD-PBE0": 0.42, "HISS": 0.34, "HSE06, relaxed": 0.67}}, "note_on_the_runs": "A run of rough relaxations has up to four, with the time of all and the steps of the longest.", "run_times": ["rough r²SCAN relaxations of a search, in our DFT code, 26 runs (156 to 157 atoms): 47 to 644 s each on 8 vCPUs (AMD EPYC, Intel Xeon).", "relaxations with a learned potential, and not DFT, 2 runs (157 atoms): 6 to 7 s each on one shared H100.", "r²SCAN relaxation and single point, in our DFT code, 4 runs (156 to 157 atoms): 243 to 364 s each on 8 vCPUs (Intel Xeon).", "single points in HSE06, DD-PBE0, HISS, with the search for lower states, in our DFT code, 2 runs (157 atoms): 2,746 to 2,747 s each on 16 vCPUs (Intel Xeon).", "HSE06 relaxation and single point, in our DFT code, 2 runs (157 atoms): 314 to 633 s each on 16 vCPUs (AMD EPYC, Intel Xeon).", "r²SCAN force constants by finite differences, in our DFT code, 3 runs (156 to 157 atoms): 137 to 761 s each on 8 vCPUs (AMD EPYC, Intel Xeon).", "rough r²SCAN relaxations of a search, in our DFT code, 2 runs (157 atoms): 129 to 141 s each on 4 vCPUs (AMD EPYC).", "single points in HSE06, DD-PBE0, HISS, with the search for lower states, in our DFT code (157 atoms): 77 s on one H100.", "HSE06 relaxation and single point, in our DFT code (157 atoms): 40 s on one H100.", "the molecule O₂ in each method, in our DFT code (2 atoms): 65 s on one H200.", "the molecule H₂ in each method, in our DFT code (2 atoms): 80 s on one H200.", "rough r²SCAN relaxations of a search, in our DFT code (156 atoms): 11 s on one H200.", "r²SCAN relaxation and single point, in our DFT code (156 atoms): 20 s on one H200.", "single points in HSE06, DD-PBE0, HISS, with the search for lower states, in our DFT code (156 atoms): 81 s on one H200.", "HSE06 relaxation and single point, in our DFT code (156 atoms): 23 s on one H200.", "single points in r²SCAN, HSE06, DD-PBE0, HISS, with the search for lower states, in our DFT code (156 atoms): 101 s on one H200.", "single points in HSE06, with the search for lower states, in our DFT code (156 atoms): 31 s on one H200."]}